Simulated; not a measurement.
{"formula": "K2AlF5", "space_group": "P4/mmm", "property": "lattice thermal conductivity", "of": {"temperature_K": 300}, "method": {"name": "the phonons' Boltzmann equation with three-phonon, four-phonon and isotope scattering, and wave-like tunnelling between branches, on forces from r²SCAN", "program": "The DFT code, phono3py 4.13 and FourPhonon 1.3, with our own scripts for the force constants", "known_error": "In our tests near 300 K, some in PBEsol, crystals that were too anharmonic for this method or had imaginary modes came out at 0.3 to 4 times the measured value."}, "notes": ["An element's sites are numbered in the order in which the structure lists them.", "Wavevectors q are in the reciprocal axes of the conventional cell.", "The remaining notes are on the crystal's structure and ground state.", "A real form can lie above another if it is made at high pressure or temperature. DFT can also misrank two forms, as r²SCAN puts rutile above anatase, and hcp Co above bcc.", "The gap of a halide in r²SCAN is typically 25 to 35% too narrow, by our tests."], "caution": "Some of these results are doubtful; see the notes after them.", "structure": {"cell": {"a": 5.901, "c": 3.69}, "sites": [["K", "2e", 0, 0.5, 0.5], ["Al", "1a", 0, 0, 0], ["F", "1b", 0, 0, 0.5], ["F", "4j", 0.2142, 0.2142, 0]], "relaxed_in": "r²SCAN", "starting_structure": "a measured one from the Crystallography Open Database"}, "values": {"conductivity_W_per_m_K": null}, "ground_state": {"method": "r²SCAN", "program": "dft", "energy_above_hull_meV_per_atom": 10, "magnetic_order": "none"}, "notes_on_the_results": {"notes": ["The conductivity isn't settled, since at 300 K the calculated widths of its phonons are on average 9.2% of their frequencies, and we trust this perturbation theory only up to 8%. Without four-phonon scattering, whose calculated rates are unsure once they are so high, the mean width would be 5.5%. The fitted force constants give no imaginary phonon.", "The solution itself came to 1.86 W/(m K), as a mean over directions. That and the figures below may be far off, and count as no values. In our tests, crystals that were too anharmonic mostly came out at 0.4 to 0.9 times their measured conductivities, but CuI at 4 times. The force constants were fitted to the forces in 90 randomly displaced supercells, with Born charges found by perturbation theory with r²SCAN.", "By direction, the solution came to 0.91 W/(m K) in the plane of a and b, and 3.76 along c.", "The heat capacity is 2.16 MJ/(m³ K). In displacements as large as classical thermal motion's, the cubic forces are 18% of the harmonic ones. The strongest bonds set that figure, which says little of a loosely held atom. Over all the modes, most of which carry little heat, the phonons' widths are on average 9.2% of their frequencies, and would be 5.5% without four-phonon scattering. Four-phonon collisions make 25% of the scattering of those that carry the heat.", "Half of the heat is carried by phonons below 152 cm⁻¹, and nine tenths below 504, in a spectrum that reaches 703. Half is carried by free paths of over 3.9 nm, in modes that hold 3.5% of the heat capacity. Half is carried by phonons that are faster than 2.8 km/s, and half by those that live longer than 0.96 ps. These medians follow whichever modes still carry the heat, so more scattering can raise them. Those figures are of the mean over directions. In the worst one, half of the heat is carried by modes that hold 0.62% of the heat capacity, and the carriers' velocities have a median component that way of 1.7 km/s, and their lifetimes a median of 2.5 ps. In the best, those are 2.9%, 3.0 km/s and 0.82 ps.", "By frequency, in steps of 100 cm⁻¹ from zero, the shares of the heat are 43, 10, 9, 16, 10 and 9%, with 3% above 600. By branch, counted from the lowest at each wavevector, the first 6 carry 9, 12, 20, 4, 1 and 1%, and the other 18 together 54%.", "These are the 8 modes with the largest shares of the heat on this mesh of 1,215 wavevectors, each with its number of equivalent wavevectors, its frequency, speed and lifetime, and their joint share: branch 3 at q = (0, 0, 1/15), ×2, 40 cm⁻¹, 6.5 km/s, 19 ps, 4.7%; branch 3 at q = (1/9, 0, 1/15), ×8, 45 cm⁻¹, 5.7 km/s, 4.1 ps, 2.8%; branch 3 at q = (1/9, 0, 0), ×4, 28 cm⁻¹, 4.3 km/s, 11 ps, 2.5%; branch 3 at q = (1/9, 1/9, 1/15), ×8, 49 cm⁻¹, 5.3 km/s, 2.6 ps, 1.4%; branch 2 at q = (1/9, 0, 1/15), ×8, 28 cm⁻¹, 3.2 km/s, 6.5 ps, 1.4%; branch 1 at q = (1/9, 0, 0), ×4, 12 cm⁻¹, 1.8 km/s, 32 ps, 1.4%; branch 2 at q = (1/9, 1/9, 1/15), ×8, 31 cm⁻¹, 2.8 km/s, 8.6 ps, 1.2%; branch 3 at q = (1/9, 1/9, 0), ×4, 33 cm⁻¹, 3.7 km/s, 8.3 ps, 1.2%. The modes nearest Γ also stand for the longer waves that the mesh misses, so their shares, and those of the lowest frequencies, depend on the mesh. The four-phonon rates are sampled at random, so the lifetime and share of a mode that is scattered mostly that way can be far off.", "It would be 34% higher without four-phonon scattering, the same with one isotope of each element, and 2% lower by relaxation times, which treat every collision as resisting the flow. Tunnelling between modes gives 15% of it, or 0.28 W/(m K), which is left out of the shares of the heat above. Our own correction for the longest sound waves, which phono3py's mesh samples poorly, gives 6% of the conductivity. In grains of 100 nm, whose walls scatter every phonon, it is 1.71 W/(m K), or 92% as much. That includes 0.28 W/(m K) of tunnelling, which was calculated again with the walls' scattering added to the modes' widths. Of the heat in those grains, tunnelling aside, half is carried below 210 cm⁻¹ and nine tenths below 506, and the lowest three branches carry 36%. With tunnelling, the conductivity within such a grain is 0.82 W/(m K) along a, 0.82 along b and 3.48 along c. Tunnelling isn't calculated again for the mean values without four-phonon scattering and with one isotope of each element, but is held at 0.28 W/(m K).", "By the fitted force constants, the lowest optical mode at Γ is 99 cm⁻¹, moving the atoms mostly perpendicular to c, with 82% of its kinetic energy on K and 12% on F; and the lowest mode of the waves that double the cell, at M, is 35 cm⁻¹, moving the atoms mostly perpendicular to c, with 82% of its kinetic energy on K and 18% on F (18% on F2). Under 40 cm⁻¹ the fit can be off by tens of cm⁻¹, and can hide a weak instability. A mode can be low because its atoms are heavy, so these shares needn't show which atom is held most loosely.", "At 300 K its phonons are strongly damped. Heat then also shifts their frequencies, which is left out, and can change the value by a third or more.", "A separate calculation of its harmonic spectrum, by frozen waves, found no imaginary mode at its own wavevectors.", "The remaining notes are on the crystal's structure and ground state.", "The crystal lies 10 meV per atom above another structure of this formula, one built by analogy with a form of K₂FeF₅, in space group Pnma."]}, "run_times": {"this_property": ["Drawing of randomly displaced supercells: 1 s on 4 vCPUs (Intel Xeon).", "r²SCAN single point, 90 runs: from 7 s (24 atoms, 2×2×2 k-mesh) to 20 s (40 atoms, 9 k-points) on 4 vCPUs (AMD EPYC), summing to 19 min.", "r²SCAN single point, 4 runs (40 atoms, 12 k-points): 7 to 9 s each on 16 vCPUs (AMD EPYC), summing to 31 s.", "r²SCAN DFPT permittivity and Born charges with their ground state (8 atoms, 72 k-points, further k-points of its own for the field's response): 13 s on 4 vCPUs (AMD EPYC).", "phono3py and FourPhonon, phonon Boltzmann transport with three-phonon scattering and randomly sampled four-phonon processes, after a fit of force constants to given forces (8 atoms, 1,215 three-phonon q-points): 2.1 min on 16 vCPUs (AMD EPYC).", "Together these used 2.0 vCPU-hours."]}}